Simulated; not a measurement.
{"formula": "V2O4(OH)", "space_group": "C2/m", "property": "band gap", "method": {"name": "HSE06, without phonons or spin–orbit coupling", "program": "dft", "known_error": "In our tests on seven magnetic oxides of Ti or V, HSE06's gap was 0.9 to 2.2 eV wider than the measured one."}, "notes": ["The least direct gap is taken within one spin.", "HSE06 can hold up moments and open a false gap in a compound that is really a metal, as many with one d electron or a mixed valence are.", "Coordinates of k are in the reciprocal axes of the conventional cell.", "The remaining notes are on the crystal's structure and ground state.", "r²SCAN+U can choose the wrong magnetic order, or give one to a crystal that really has none.", "A U can give moments to a compound with one d electron that really has none, as it does the metal SrVO₃, and VO₂, whose ions really pair."], "caution": "The crystal's structure or ground state is in some doubt; see the notes after the results.", "structure": {"cell": {"a": 10.189, "b": 3.574, "c": 10.361, "beta": 97.08}, "sites": [["V", "4i", 0.1469, 0, 0.0583], ["V", "4i", 0.1871, 0, 0.3851], ["O", "4i", 0.0213, 0, 0.8895], ["O", "4i", 0.0293, 0, 0.3662], ["O", "4i", 0.2335, 0, 0.23], ["O", "4i", 0.2682, 0, 0.5724], ["O", "4i", 0.3213, 0, 0.9668], ["H", "4i", 0.034, 0, 0.7969]], "relaxed_in": "r²SCAN+U (U = 1 eV on V)", "starting_structure": "a calculated one from the Alexandria database"}, "values": {"band_gap_eV": 1.71, "gap_type": "indirect, but nearly direct", "valence_top_at": "zone-boundary point k = (1, 0, −0.5)", "conduction_bottom_at": "zone-boundary point k = (1, 0, 0)", "least_direct_gap_eV": 1.73, "least_direct_gap_at": "zone-boundary point k = (1, 0, 0)", "sizes_of_the_largest_moments_within_atomic_spheres_μB": {"V": 0.79}}, "ground_state": {"method": "r²SCAN+U", "program": "dft", "energy_above_hull_meV_per_atom": 30, "band_gap_eV": 0.27, "magnetic_order": "ferromagnetic", "kind_of_order_is_decided_in_this_method": false}, "notes_on_the_results": {"notes": ["Both edges belong to the majority spin.", "The remaining notes are on the crystal's structure and ground state.", "Another structure of this formula, one from Alexandria in space group P-1, which starts out like the crystal and relaxes to a lower minimum, lies 6 meV per atom below the crystal.", "The magnetic order is undecided, since the lowest states are too close to rank with confidence."]}, "run_times": {"this_property": ["HSE06 single point with band energies, 2 runs (16 atoms, 40 k-points, spin-polarised): 20 s (bands at 3 k-points) and 59 s (bands at 5 k-points) on 16 vCPUs."]}}